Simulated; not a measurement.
{"material": "NaBa2O", "space_group": "Cmme (67)", "method": "Plane-wave PAW DFT in our DFT code, on a perfect, fully ordered crystal, which may really be disordered, or stable only at another pressure or temperature. The main method, r²SCAN, relaxed it at 0 K within its space group, and searched its primitive cell for a lower electronic or magnetic state. Its Fermi surface is in r²SCAN, PBEsol, LAK (the meta-GGA of Lebeda, Aschebrock and Kümmel), HSE06 and r²SCAN with spin–orbit coupling, all from that structure and any moments, with no further search. Spin–orbit coupling is left out unless it's named. The interpolated bands were cut into sheets at a row of energies, for a thermal mean at 295 K, and Chambers's formula was summed over the electrons' semiclassical orbits on them, without magnetic breakdown. Except in any section on phonons, the scattering isn't calculated. Every state is assumed to have either the same mean free path λ or the same relaxation time, whose size then cancels from the weak-field Hall coefficient. In PBEsol the sheets are the program's coarser ones, since the run with the usual ones failed. The Hall tensors for assumed scattering in PBEsol, at 295 K, and any bands' parts of them, come instead from further runs, in which our own code summed the weak-field limit of Chambers's formula over the sheets' triangles, with no orbits. Those sheets were cut at the usual accuracy, though in PBEsol without the program's optional refinement.", "definitions": "The Hall tensor R is that of E = (R B) × J, and is negative for electrons. Its mean is a third of its trace. The Hall density is 1/|eR|, from that mean, and counts the carriers only for a single round pocket. ρλ is the resistivity times an equal path, and its mean is that of the mean conductivity. The Hall mobility is the size of the mean R over the mean resistivity, so in an anisotropic metal it mixes directions. It's left out where the anisotropy is extreme, or puts it above the mobility for every choice of axes. The ballistic conductance is per area of the named plane. x lies along a, y in the plane of a and b, and z at right angles to both.", "tests": "Our tests, as shares of a Hall tensor's largest component (or of 0.5e-10 m³/C, if that is more), for assumed scattering: in the main method, finer meshes and sheets moved about 4,000 metals' tensors at 0 K by a median 0.3%, about one in 100 by over 10%, and the worst by 56%. Our own sum over the triangles stands in for the orbits where the usual sheets failed, where ρλ differs over tenfold between directions, or where the tensors at 0 and 295 K lie very far apart. In PBEsol, VASP with BoltzTraP2 repeated 131 cells of up to 8 atoms within a median 2.5% for equal paths and 5% for equal times, though a tenth were over about 20% off, and the worst 73%. The finer settings moved the mean transverse magnetoresistance at 100 T nm by a median 0.3% of itself and up to 20%, where it's over 0.001%. HSE06's k-mesh is twice as coarse as the others', and neither it nor the phonons' meshes were tested.", "lab_check": "Our Hall coefficients missed their lab check, which was fixed beforehand for equal paths. In 15 nonmagnetic compounds at room temperature, two of them silicides and none an aluminide, the main method's differed from the measured ones by a median 59%, with one sign wrong, and 5 of 14 elements' signs were wrong too. For equal times the compounds' differed by 57%, with no sign wrong. With the phonons' own scattering they differed by 39%, with no sign wrong, in the 14 that gave a value. Most of the measurements are of films or were read off figures, and three doubtful ones were left out. Other studies of three of our worst misses, which we looked for only afterwards, differ from those used by up to tenfold and lie nearer to ours, so these figures may overstate our errors up to twofold.", "doubts": ["Dispersion may matter to its structure, and was left out, so any weakly bound layers or chains may lie too far apart.", "Some of these results are doubtful; see the notes after them."], "with_the_phonons'_scattering": "Its phonons weren't calculated, so its stability is unchecked too.", "Hall_coefficient_at_295_K_for_assumed_scattering_1e-10_m3_C": {"r²SCAN": {"equal_mean_free_paths": {"field along a": 5.77, "field along b": -5.98, "field along c": -5.05, "mean": -1.76}, "equal_relaxation_times": {"field along a": 5.35, "field along b": -6.95, "field along c": -6.72, "mean": -2.78}}, "PBEsol": {"equal_mean_free_paths": {"field along a": 6.64, "field along b": -8.95, "field along c": -5.22, "mean": -2.51}, "equal_relaxation_times": {"field along a": 5.39, "field along b": -10.4, "field along c": -7.71, "mean": -4.24}}, "LAK": {"equal_mean_free_paths": {"field along a": 5.56, "field along b": -4.15, "field along c": -4.89, "mean": -1.16}, "equal_relaxation_times": {"field along a": 5.49, "field along b": -4.54, "field along c": -6.43, "mean": -1.83}}, "HSE06": {"equal_mean_free_paths": {"field along a": 5.35, "field along b": -4.67, "field along c": -5.32, "mean": -1.54}, "equal_relaxation_times": {"field along a": 5.06, "field along b": -5.64, "field along c": -7.07, "mean": -2.55}}, "r²SCAN with spin–orbit coupling": {"equal_mean_free_paths": {"field along a": 6.03, "field along b": -5.9, "field along c": -5.05, "mean": -1.64}, "equal_relaxation_times": {"field along a": 5.81, "field along b": -6.81, "field along c": -6.46, "mean": -2.49}}}, "its_mean_for_equal_paths": {"sign": "All 5 methods with a value have it negative, though they share that assumption.", "range_across_methods_1e-10_m3_C": 1.35, "as_percent_of_their_mean_size": 78.0}, "from_that_mean": {"r²SCAN": {"sign": "as of electrons", "Hall_density_1e22_per_cm3": 3.56, "Hall_density_per_atom": 1.62, "Hall_mobility_for_each_nm_of_path_cm2_V_s": 0.447}, "PBEsol": {"sign": "as of electrons", "Hall_density_1e22_per_cm3": 2.48, "Hall_density_per_atom": 1.13, "Hall_mobility_for_each_nm_of_path_cm2_V_s": 0.63}, "LAK": {"sign": "as of electrons", "Hall_density_1e22_per_cm3": 5.38, "Hall_density_per_atom": 2.44, "Hall_mobility_for_each_nm_of_path_cm2_V_s": 0.294}, "HSE06": {"sign": "as of electrons", "Hall_density_1e22_per_cm3": 4.04, "Hall_density_per_atom": 1.84, "Hall_mobility_for_each_nm_of_path_cm2_V_s": 0.395}, "r²SCAN with spin–orbit coupling": {"sign": "as of electrons", "Hall_density_1e22_per_cm3": 3.8, "Hall_density_per_atom": 1.73, "Hall_mobility_for_each_nm_of_path_cm2_V_s": 0.416}}, "by_band_in_r²SCAN_for_equal_paths": {"about": "The bands near the Fermi level, upwards in energy, but for those with next to no part. Two that a screw axis sticks together on a face of the zone count as one.", "bands": [{"percent_of_the_conductivity": 5.0, "part_of_the_mean_Hall_coefficient_1e-10_m3_C": 2.66}, {"percent_of_the_conductivity": 52.2, "part_of_the_mean_Hall_coefficient_1e-10_m3_C": 5.2}, {"percent_of_the_conductivity": 39.2, "part_of_the_mean_Hall_coefficient_1e-10_m3_C": -6.57}, {"percent_of_the_conductivity": 3.5, "part_of_the_mean_Hall_coefficient_1e-10_m3_C": -3.05}]}, "magnetoresistance": {"about": "The rise of the resistivity in a field, in % and to no finer than 0.001, for equal paths. It depends only on the field times the path. A mean is over fields and currents along x, y and z. These values have no lab check.", "transverse_mean": {"r²SCAN": {"100 T nm": 2.0, "1000 T nm": 47.0}, "PBEsol": {"100 T nm": 2.2, "1000 T nm": 44.0}, "LAK": {"100 T nm": 1.9, "1000 T nm": 48.0}, "HSE06": {"100 T nm": 2.0, "1000 T nm": 49.0}, "r²SCAN with spin–orbit coupling": {"100 T nm": 1.9, "1000 T nm": 47.0}}, "longitudinal_mean": {"r²SCAN": {"100 T nm": 0.89, "1000 T nm": 18.0}, "PBEsol": {"100 T nm": 0.99, "1000 T nm": 18.0}, "LAK": {"100 T nm": 0.83, "1000 T nm": 18.0}, "HSE06": {"100 T nm": 0.85, "1000 T nm": 18.0}, "r²SCAN with spin–orbit coupling": {"100 T nm": 0.76, "1000 T nm": 17.0}}, "in_r²SCAN_at_100_T_nm": {"field along x": {"current along x": 1.0, "current along y": 1.7, "current along z": 2.6}, "field along y": {"current along x": 1.8, "current along y": 0.64, "current along z": 3.0}, "field along z": {"current along x": 1.7, "current along y": 1.3, "current along z": 0.98}}}, "Fermi_surface": {"r²SCAN": {"rho_lambda_1e-16_ohm_m2": {"along a": 39.9, "along b": 32.6, "along c": 48.3, "mean": 39.3}, "mean_speed_1e5_m_s": 4.64, "ballistic_conductance_1e15_S_m2": {"(001)": 0.143, "(100)": 0.176, "(010)": 0.197, "(110)": 0.191, "(101)": 0.178, "(011)": 0.177, "(111)": 0.189}}, "PBEsol": {"rho_lambda_1e-16_ohm_m2": {"along a": 41.0, "along b": 32.8, "along c": 48.9, "mean": 39.9}, "mean_speed_1e5_m_s": 4.27, "ballistic_conductance_1e15_S_m2": {"(001)": 0.142, "(100)": 0.172, "(010)": 0.195, "(110)": 0.186, "(101)": 0.176, "(011)": 0.174, "(111)": 0.185}}, "LAK": {"rho_lambda_1e-16_ohm_m2": {"along a": 39.6, "along b": 33.2, "along c": 48.2, "mean": 39.4}, "mean_speed_1e5_m_s": 4.72, "ballistic_conductance_1e15_S_m2": {"(001)": 0.142, "(100)": 0.177, "(010)": 0.195, "(110)": 0.191, "(101)": 0.179, "(011)": 0.177, "(111)": 0.189}}, "HSE06": {"rho_lambda_1e-16_ohm_m2": {"along a": 39.1, "along b": 33.0, "along c": 47.9, "mean": 39.1}, "mean_speed_1e5_m_s": 5.21, "ballistic_conductance_1e15_S_m2": {"(001)": 0.143, "(100)": 0.179, "(010)": 0.196, "(110)": 0.193, "(101)": 0.18, "(011)": 0.178, "(111)": 0.191}}, "r²SCAN with spin–orbit coupling": {"rho_lambda_1e-16_ohm_m2": {"along a": 40.1, "along b": 32.8, "along c": 48.6, "mean": 39.4}, "mean_speed_1e5_m_s": 4.62, "ballistic_conductance_1e15_S_m2": {"(001)": 0.142, "(100)": 0.176, "(010)": 0.196, "(110)": 0.19, "(101)": 0.177, "(011)": 0.176, "(111)": 0.188}}}, "at_0_K": {"Hall_coefficient_1e-10_m3_C": {"r²SCAN": {"equal_mean_free_paths": {"field along a": 5.73, "field along b": -5.95, "field along c": -5.31, "mean": -1.84}, "equal_relaxation_times": {"field along a": 5.46, "field along b": -6.84, "field along c": -6.78, "mean": -2.72}}}, "largest_change_of_a_component_with_finer_meshes_and_sheets_in_r²SCAN": {"equal_mean_free_paths": {"1e-10_m3_C": 0.01, "percent_of_the_largest_component": 0.2}, "equal_relaxation_times": {"1e-10_m3_C": 0.021, "percent_of_the_largest_component": 0.3}}}, "copper_calculated_likewise": {"Hall_coefficient_at_295_K_1e-10_m3_C": {"with_the_phonons'_scattering": {"r²SCAN": -0.399, "PBEsol": -0.389, "RPBE": -0.477}, "equal_mean_free_paths": {"r²SCAN": -0.357, "PBEsol": -0.358, "LAK": -0.35, "HSE06": -0.375}, "equal_relaxation_times": {"r²SCAN": -0.452, "PBEsol": -0.453, "LAK": -0.444, "HSE06": -0.472}}, "transverse_magnetoresistance_at_100_T_nm_percent": {"r²SCAN": 0.027, "PBEsol": 0.027, "LAK": 0.027, "HSE06": 0.028}}, "structure_in_r²SCAN": {"conventional_cell": {"lengths_A": [6.59, 15.4451, 7.1455], "angles_deg": [90.0, 90.0, 90.0]}, "primitive_vectors_A": [[3.295, -7.7225, 0.0], [3.295, 7.7225, 0.0], [0.0, 0.0, 7.1455]], "fractional_sites": [["Na", 0.75, 0.25, 0.326], ["Na", 0.25, 0.75, 0.674], ["Ba", 0.9143, 0.0857, 0.8129], ["Ba", 0.5857, 0.4143, 0.8129], ["Ba", 0.4143, 0.5857, 0.1871], ["Ba", 0.0857, 0.9143, 0.1871], ["O", 0.25, 0.25, 0.0], ["O", 0.75, 0.75, 0.0]]}, "notes_on_the_results": {"doubts": ["In HSE06 the program warned of a possible lower state, with a gap or unpaired spins, though true metals can get that warning too. None was searched for.", "In r²SCAN its bands' parts of the mean Hall coefficient for equal paths nearly cancel, so unequal scattering could change even its sign."]}, "run_times": ["r²SCAN relaxation of the crystal, with a search for lower electronic states, in our DFT code (8 atoms): 912 s on 32 vCPUs (AMD EPYC).", "r²SCAN Fermi sheets at 295 K, with their orbits in a magnetic field, in our DFT code (8 atoms): 364 s on 16 vCPUs (AMD EPYC).", "r²SCAN Fermi sheets at 0 K, with their orbits in a magnetic field, in our DFT code, 2 runs (8 atoms): 61 to 107 s each on 16 vCPUs (Intel Xeon).", "PBEsol Fermi sheets at 295 K, with their orbits in a magnetic field, in our DFT code, in which at least one calculation stopped for want of memory: 111 s on 16 vCPUs (Intel Xeon).", "PBEsol Fermi sheets at 295 K, with their orbits in a magnetic field, in our DFT code (8 atoms): 51 s on 16 vCPUs (AMD EPYC).", "LAK Fermi sheets at 295 K, with their orbits in a magnetic field, in our DFT code (8 atoms): 169 s on 16 vCPUs (Intel Xeon).", "HSE06 Fermi sheets at 295 K, with their orbits in a magnetic field, in our DFT code (8 atoms): 610 s on 16 vCPUs (Intel Xeon).", "r²SCAN with spin–orbit coupling Fermi sheets at 295 K, with their orbits in a magnetic field, in our DFT code (8 atoms): 402 s on 16 vCPUs (Intel Xeon).", "PBEsol Fermi sheets at 295 K, for the sum over their triangles, in our DFT code (8 atoms): 31 s on 16 vCPUs (Intel Xeon)."]}